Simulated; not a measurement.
{"formula": "Cs2LiLaI6", "space_group": "P-3m1", "property": "spin–orbit splittings at the band edges", "method": {"name": "r²SCAN with spin–orbit coupling", "program": "dft", "known_error": "In our tests on 11 semiconductors with no atom heavier than tellurium, r²SCAN's split-off energies were typically 5% under the measured ones (in Carrier and Wei, arXiv:cond-mat/0403409), while its gaps are usually too narrow, and its spin splittings have had only one test against measurement (Sakano et al., arXiv:1205.3005)."}, "notes": ["The bands, and so the gap, were made self-consistent with spin–orbit coupling, with no atom moved.", "The crystal has an inversion, which with time reversal keeps every level twofold, so no band's spins are split.", "Coordinates of k are in the reciprocal axes of the conventional cell.", "The remaining notes are on the crystal's structure and ground state.", "The gap of a halide in r²SCAN+rVV10 is typically 25 to 35% too narrow, by our tests.", "With spin–orbit coupling a gap in r²SCAN+rVV10 is usually too narrow, so it needn't be nearer the real one than the gap without."], "values": {"r²SCAN_gap_without_the_coupling_eV": 3.48, "r²SCAN_gap_with_the_coupling_eV": 3.36, "valence_top_at": "near k = (0, 0, 0.33)", "conduction_bottom_at": "Γ", "valence_spin_splitting_meV": 0, "valence_spin_splitting_coefficient_α_eV_Å": 0, "conduction_spin_splitting_meV": 0, "conduction_spin_splitting_coefficient_α_eV_Å": 0}, "structure": {"cell": {"a": 8.365, "c": 7.212}, "sites": [["Cs", "2d", "1/3", "2/3", 0.2494], ["Li", "1a", 0, 0, 0], ["La", "1b", 0, 0, 0.5], ["I", "6i", 0.1715, 0.8285, 0.7642]], "relaxed_in": "r²SCAN+rVV10", "starting_structure": "a calculated one from the Alexandria database"}, "ground_state": {"method": "r²SCAN+rVV10", "program": "dft", "energy_above_hull_meV_per_atom": 13, "magnetic_order": "none"}, "notes_on_the_results": {"notes": ["Without the coupling, neither edge is a threefold level that lies clear of the other bands, so no split-off energy is given."]}, "run_times": {"this_property": ["r²SCAN single point, 2 runs (10 atoms): 7 s (36 k-points) and 13 s (5×5×5 k-mesh) on 4 vCPUs.", "r²SCAN single point with band energies (10 atoms, 36 k-points, bands at 50 k-points): 12 s on 16 vCPUs (Intel Xeon).", "r²SCAN single point with band energies (10 atoms, 36 k-points, bands at 4 k-points): 13 s on 4 vCPUs (Intel Xeon).", "r²SCAN+SOC single point with band energies (10 atoms, 36 k-points, with a search for the band edges over many further k-points): 26 s on 16 vCPUs (Intel Xeon).", "Together these used 12 vCPU-minutes."]}}